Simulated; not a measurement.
{"formula": "Na3CrV2Te6", "space_group": "C2/m", "property": "magnetic ground state among collinear orders", "method": {"name": "r²SCAN+rVV10", "program": "dft", "known_error": "On metals of V to Ni other than oxides and halides in our tests, it told rightly whether a magnet has a net moment or is an antiferromagnet in 82 of 96, made strong magnets' net moments 14% too large on average, and gave moments to 13 of 22 that have no magnetic order. Its competing phases and elements may have used any of our builds. Put on one zero, their energies agreed within 0.13 meV per atom in nine of ten, but about one magnetic run in fifty ended in another state."}, "notes": ["The moments are spins alone, and a site's is that within a sphere whose radius is about 0.4 of its atom's shortest bond.", "A label such as Te1 counts that element's sites, in the structure's order.", "The values with spin–orbit coupling rest on a further run, with no atom moved and the spins started along c. All the others leave it out.", "The polarisation is averaged over about 0.1 eV.", "Moments that are too large can reverse the polarisation's sign, as they do in iron.", "In our tests, without rVV10, r²SCAN made most magnetic metals' net moments too large, a few by over half. A weak moment can be several times too large, and even a large one may not be real."], "caution": "Some of these results are doubtful; see the notes after them.", "structure": {"cell": {"a": 7, "b": 11.959, "c": 7.752, "beta": 107.34}, "sites": [["Na", "2a", 0, 0, 0], ["Na", "4g", 0, 0.3251, 0], ["Cr", "2d", 0, 0.5, 0.5], ["V", "4h", 0, 0.1524, 0.5], ["Te", "4i", 0.2484, 0, 0.7178], ["Te", "8j", 0.2284, 0.3325, 0.7021]], "relaxed_in": "r²SCAN+rVV10", "starting_structure": "a calculated one from the Alexandria database"}, "values": {"magnetic_order": "ferromagnetic", "kind_of_order_is_decided_in_this_method": false, "net_moment_μB_per_formula_unit": 7.1, "magnetisation_T": 0.27, "site_moments_μB": {"Cr": 3.21, "V": 2.18, "Te1": -0.16, "Te2": -0.13}, "spin_polarisation_at_fermi_level_percent": 73, "with_spin_orbit": {"sizes_of_spin_moments_μB": {"Cr": 3.22, "V": 2.19, "Te": 0.14}, "net_spin_moment_μB_per_formula_unit": 7.19}, "without_it_on_the_same_k_points": {"sizes_of_spin_moments_μB": {"Cr": 3.21, "V": 2.19, "Te": 0.14}, "net_spin_moment_μB_per_formula_unit": 7.18}, "list_of_orders": [{"order": "parallel spins", "energy_meV_per_magnetic_atom": 0}, {"order": "spins opposed in none of the V–V pairs at 3.64 Å, none of the Cr–V pairs at 3.95 Å, none at 4.16 Å and all at 7.71 Å", "energy_meV_per_magnetic_atom": 3.0}, {"order": "spins opposed in none of the V–V pairs at 3.64 Å, none of the Cr–V pairs at 3.95 Å, all at 4.16 Å and none at 7.71 Å", "energy_meV_per_magnetic_atom": 48}, {"order": "Cr opposed to V (spins opposed in none of the V–V pairs at 3.64 Å, all of the Cr–V pairs at 3.95 Å, all at 4.16 Å and all at 7.71 Å)", "energy_meV_per_magnetic_atom": 56}, {"order": "spins opposed in all of the V–V pairs at 3.64 Å, half of the Cr–V pairs at 3.95 Å, none at 4.16 Å and half at 7.71 Å", "energy_meV_per_magnetic_atom": 98}]}, "ground_state": {"method": "r²SCAN+rVV10", "program": "dft", "energy_above_hull_meV_per_atom": 8}, "notes_on_the_results": {"notes": ["By their coarse meshes of k-points, the list's energies can be several meV off.", "The magnetic order is undecided, since the lowest states are too close to rank with confidence. One of them has opposed spins and no net moment, and the values are for another.", "This is the lowest state found from 12 collinear starts. The list's distances and energies, per Cr or V atom, are from rougher runs with fewer k-points, on the structure relaxed from parallel spins. With the full k-points, and relaxed only where that promised a gain, the best other state lies 2.9 meV per Cr or V atom higher. The list leaves out further states, from +49 up.", "It isn't a half-metal: the minority spin has a gap of 1.21 eV, but the Fermi level lies 0.17 eV below it."]}}